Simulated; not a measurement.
{"formula": "LaCuZn3", "space_group": "P6_3/mmc", "property": "optical response and colour of a metal", "method": {"name": "r²SCAN", "program": "dft", "known_error": "In our tests on 21 metals, its reflectance near 633 nm missed the measured one by 4 percentage points in the median, but by 19 to 28 in copper, TiN and AuAl₂, and in an earlier test by 38 in VN."}, "notes": ["The spectrum is that of independent particles, without local fields or spin–orbit coupling. The free electrons' damping isn't calculated, but taken as 0.1 eV. The transitions between bands are smeared by 0.1 eV, and their lifetimes, which would smooth peaks and dips, are left out.", "A reflectance is a flat surface's at normal incidence, and the colour is that of its mirror reflection in daylight. They and ε are means over polarisations. The film is free-standing and has that mean ε, and the sunlight is AM1.5G. The sphere is far smaller than the wavelength, and a value for a range is a mean over photon energy.", "r²SCAN puts the filled d bands of Cu too high, so any transitions from them begin too low, in a true metal by some tenths of an eV. r²SCAN misplaces the f levels of La, so the transitions from or to them are unreliable.", "The lowest plasmon is taken as the first energy at which ε₁ rises through zero with an ε₂ under 2, or under 5 if that zero is sharp. The strongest peak of energy loss can lie far higher. Over 8 eV ε₁ often grazes zero, so the plasmon can be many eV wide, and another zero could have counted. Its energy hasn't been tested against measurement."], "structure": {"cell": {"a": 6.348, "c": 5.34}, "sites": [["La", "2c", "1/3", "2/3", 0.25], ["Cu", "2a", 0, 0, 0], ["Zn", "6h", 0.8113, 0.6226, 0.25]], "relaxed_in": "r²SCAN", "starting_structure": "a calculated one from the Alexandria database"}, "values": {"unscreened_plasma_energy_of_free_electrons_eV": 3.99, "least_unscreened_plasma_energy_over_polarisations_eV": 3.67, "polarisation_of_plasmon_and_onset": "along c", "lowest_plasmon_eV": 12.83, "interband_onset_eV": null, "reflectance_percent": {"450 nm": 59, "550 nm": 59, "633 nm": 63, "650 nm": 65}, "permittivity_at_633_nm": {"ε1": -8.1, "ε2": 18}, "interband_ε2": {"0.5 eV": 61, "0.75 eV": 55, "1 eV": 43, "1.25 eV": 38, "1.5 eV": 28, "2 eV": 18, "3 eV": 8.5, "5 eV": 6.9}, "plasmonic_quality_−ε1/ε2_at_633_nm": 0.44, "colour_CIELAB": {"L*": 82, "a*": 2, "b*": 1, "C*": 2}, "sunlight_absorbed_by_an_opaque_piece_percent": 36, "daylight_through_a_10_nm_film_percent": 25, "width_of_hyperbolic_range_eV": 0.0, "absorption_of_a_small_sphere_in_water_um2_per_um3": {"400 to 700 nm": 20, "700 to 1350 nm": 4.3}, "mean_interband_ε2_from_800_to_2500_nm": 44}, "ground_state": {"method": "r²SCAN", "program": "dft", "energy_above_hull_meV_per_atom": 85, "magnetic_order": "none"}, "notes_on_the_results": {"notes": ["The free electrons' plasma energy is 3.99 eV (3.7 across c and 4.6 along c). The plasmon is given for light polarised along c, where the crystal conducts best. That polarisation's ε₁ first rises through zero at 3.62 eV, but with an ε₂ of 7.7 that is too damped to count as a plasmon. The lowest zero that is sharp, or has little loss, is the plasmon at 12.83 eV.", "Up to 8 eV, the mean ε₂ of the transitions between bands has a local peak of 12 at 4.2 eV. For light polarised along c, the ε₂ of the transitions between bands is already over 1 at 0.3 eV, the lowest energy that is looked at, so no onset is given. A clear window, in which it stays under 1 just above the plasmon, is looked for only where the plasmon lies under 5 eV.", "At 633 nm, depending on the polarisation, it reflects 61% across c and 68% along c, a contrast of 7 points.", "Between 0.5 and 5 eV, a small sphere of it in water absorbs with its most prominent peak at 3.52 eV, where its cross-section for each volume is 49 μm² per μm³ and ε is −1.9 + 6.8i for the polarisation that absorbs most. By 5 eV that cross-section has risen further, to 78. The sphere's plasmon needs ε₁ near −3.5 and a small ε₂.", "From 3.62 eV to 3.79 eV, ε₁ is negative for one polarisation and positive for another. But to count as hyperbolic it has to be larger in size than ε₂ in both, and no such range is 0.05 eV wide. Within that stretch it comes nearest at 3.67 eV, where ε is −0.55 + 7.2i across c and 0.62 + 7.8i along c.", "The remaining notes are on the crystal's structure and ground state.", "Another structure of this formula, one from Alexandria in space group Cmcm, lies 45 meV per atom below the crystal."]}, "run_times": {"this_property": ["r²SCAN single point with independent-particle optics (10 atoms, 392 k-points, 147 bands, k·p interpolation between the k-points): 3.7 min on 4 vCPUs (Intel Xeon)."]}}